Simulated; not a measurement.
{"formula": "SrCaGe4", "space_group": "Immm", "property": "orbital make-up of the electronic states", "method": {"name": "r²SCAN, with Löwdin's projections of the states", "program": "our DFT code", "known_error": "In our tests on 61 crystals, our DFT code and VASP agreed within 0.05 eV on a centre and 1 point on a share nine times in ten, but another choice of orbitals often changes a share by 10 to 60% of itself, and typically moves a centre by 0.1 eV, or by 0.3 for an early metal's d and 0.7 for a metal's p."}, "notes": ["Our DFT code projects the states on free atoms' orbitals, made orthogonal by Löwdin's method, and our own script averages over energy, so counts and shares are approximate.", "A shell's centre is the mean energy of the middle 80% of its filled states, over all its element's atoms, and its marks are the means around their 10% and 90% points. Its count includes its share of the bonds, so a formally empty shell has one too.", "Energies are from the Fermi level, and states are counted down to −17 eV. A shell may have gaps between its marks, so its centre is a mean and needn't be a level. Weight in a distant band can pull a mark far out, and the centre too.", "Densities of states are of both spins, and are converged to about 5%, except beside narrow peaks and in dips. Those at the Fermi level are averaged over about 0.1 eV, so beside a steep edge they take in its tail.", "The rest of the states lies in shells that aren't named, such as most elements' outer s, or in no orbital, as between the atoms. Most metals' empty p shells aren't projected on, so their neighbours' counts and shares take in part of that weight.", "The empty d shells of Sr and Ca are projected on for the shares, and not for the counts.", "The d shells of Sr and Ca are wide enough to take in part of the neighbours' states, so their weight at the Fermi level can be too high."], "structure": {"cell": {"a": 4.02, "b": 8.298, "c": 8.847}, "sites": [["Sr", "2a", 0, 0, 0], ["Ca", "2c", 0.5, 0.5, 0], ["Ge", "8l", 0, 0.3392, 0.2413]], "relaxed_in": "r²SCAN", "starting_structure": "a calculated one from the Alexandria database"}, "values": {"filled_shells": {"Ge 4s": {"electrons_per_atom": 1.5, "centre_eV": -8.53, "lower_mark_eV": -11.2, "upper_mark_eV": -2.6}, "Ge 4p": {"electrons_per_atom": 3.1, "centre_eV": -3.03, "lower_mark_eV": -7.9, "upper_mark_eV": -0.8}}, "states_at_the_fermi_level_per_eV_per_atom": 0.32, "mean_states_per_eV_per_atom_in_ranges_from_the_fermi_level": {"−1.5 to 0 eV": 0.45, "−0.3 to 0 eV": 0.32, "0 to 0.3 eV": 0.32, "0 to 1.5 eV": 0.39}, "shares_at_the_fermi_level_percent": {"Ge 4p": 57, "Sr 4d": 15, "Ge 4s": 13, "Ca 3d": 11, "the rest": 4}, "states_at_the_fermi_level_per_eV_per_atom_of_its_element": {"Sr 4d": 0.28, "Ca 3d": 0.21, "Ge 4s": 0.062, "Ge 4p": 0.27}}, "ground_state": {"method": "r²SCAN", "program": "our DFT code", "energy_above_hull_meV_per_atom": 108, "magnetic_order": "none"}, "notes_on_the_results": {"notes": ["Within 1.5 eV of the Fermi level the density of states, per eV and atom and averaged over about 0.1 eV, is highest (0.65) at −1.30 eV. Within 1.5 eV of the Fermi level it is lowest (0.31) at +0.30 eV."]}, "run_times": {"this_property": ["Our DFT code, r²SCAN single point with density of states, 2 runs (6 atoms, 10×10×10 k-mesh, 18×18×18 k-mesh for the density of states): 29 to 30 s each on 16 vCPUs (AMD EPYC).", "Of these, the runs added for the analysis of the shells (methods run: r²SCAN) used 8.0 vCPU-minutes.", "Of these, the runs added for the analysis of the Fermi level (methods run: r²SCAN) used 7.7 vCPU-minutes.", "A calculation may also rest on runs that weren't added for it."]}}